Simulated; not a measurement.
{"property": "core-level binding energies and their shifts (XPS)", "surface": "hydroxylated rutile SnO₂(110), with 4.7 terminal OH and 4.7 bridging OH per nm²", "species": "What this step leaves on the surface.", "step": "Later ligand exchange, on hydroxylated rutile SnO₂(110), with 4.7 terminal OH and 4.7 bridging OH per nm²: first InMe₃ binds at O–H and loses Me as CH₄; and in this step the grafted group loses Me as CH₄ to another O–H", "equation": "O–H* + O–InMe₂* → (O)₂InMe* + CH₄", "notation": "A star marks what is bound to the surface. The atoms before a grafted atom count the surface's hydrogens that its ligands have taken, and it may be bonded to more. Me is methyl.", "molecules": ["InMe₃, trimethylindium (TMIn)", "CH₄, methane"], "structure_from": "r²SCAN+rVV10 in our DFT code relaxed it, after a search with a learned potential. In that functional the step's energy is -0.35 eV, where a negative one is downhill. That doesn't show that the step occurs, and the product may have lower forms.", "series": ["Core levels after a step on several surfaces: first InMe₃ binds at X–H and loses Me as CH₄; and in this step the grafted group loses Me as CH₄ to another X–H, changing the surface", "Core levels after a step on hydroxylated rutile SnO₂(110), with 4.7 terminal OH and 4.7 bridging OH per nm²: first MMe₃ binds at O–H and loses Me as CH₄; and in this step the grafted group loses Me as CH₄ to another O–H, changing the central atom M", "Core levels after a step on hydroxylated rutile SnO₂(110), with 4.7 terminal OH and 4.7 bridging OH per nm²: InMe₃ loses one Me after another, the first as it arrives from the gas, changing the number of ligands already lost"], "slab": "The slab was cut from the bulk crystal, with 4 trilayers, of which the lowest 2 are held. Water was split on it, at places that were sought with the learned potential PET-MAD and ranked in r²SCAN+rVV10. Its back has the same ending, which is held too. Here its cell has 108 O, 48 Sn, 25 H, In and C in all, on 1.29 nm², which makes 0.78 of the added species per nm². Binding on this face changes with the number of layers. On the bare slab, split water is bound about 0.1 eV (6%) more weakly than with five or six.", "definition": "A binding energy is the energy that takes one electron out of that atom's core shell, with the other electrons relaxed and the nuclei held, as in the main line of an X-ray photoelectron spectrum (XPS). It counts from the clean face's vacuum level, with the substrate's own lines held where they are on the clean face, as spectra are aligned in practice. A measured spectrum counts from the sample's Fermi level, and so lies several eV lower, so it's the distances between the lines here, the substrate's included, that compare with one. A shift is this line less the other, so that a positive one is a higher binding energy. Its initial-state part is the change in the depth of the shell's Kohn–Sham level without a hole, and its final-state part is the rest, which is negative where the hole is better screened. Satellites, multiplets and vibrations are left out.", "method": "Plane-wave PAW DFT in VASP 6.6.1, in r²SCAN, HSE06 and PBEsol, all on that one structure, with a cutoff of 450 eV, real-space projectors, Gaussian smearing of 0.05 eV, the Γ point, and the Coulomb kernel cut off across the vacuum. The PAW files are O, Sn_d, H, In_d and C. Each energy is the difference of two self-consistent total energies, with and without the hole (ΔSCF). The hole is spherical and has no spin, and the rest of the core is frozen. The runs have no spin. The electron leaves the slab. Our own classical correction turns the thin slab, with a hole in every cell, into a thick solid with one hole. It treats the hole as a charge in a layered dielectric (after Komsa and Pasquarello, Phys. Rev. Lett. 110, 095505, 2013), whose permittivity is the slab's own answer to a field in r²SCAN. With a hole the bands' fillings are held, with few or no empty bands, so VASP's warnings of too few bands and of their order are expected. The energy is minimised until a step gains under 3 meV, or for at most 16 steps (twice, if those still gain over 30), in PBEsol from the ground state's orbitals, and then in each other functional from the last one's. That aims at the state which grows out of the ground state, though where the hole pulls an empty level down, electrons can drift into it. Charges are Bader's, from critic2, and count the hole's own. They're only a rough guide to a shift, since a hole makes its atom's basin swell, and the border between two atoms of one element moves easily. So a species' gain of Bader electrons overstates what the hole draws from the slab, most of all where its atom is bonded to the surface. A bond here is a distance within about 0.4 Å of the sum of two covalent radii.", "scale": "The calculation gives only differences, so each functional is made to match one measured line of each element, which no shift depends on: In 3d5/2 at 443.9 eV from the Fermi level in indium (as given by the X-Ray Data Booklet), with HSE06 made to match r²SCAN on InMe3 gas instead; C 1s at 290.84 eV in CH4 gas (as given by Wang and Chong, 2025); O 1s at 539.9 eV in H2O gas (as given by Ozaki et al., 2016); Sn 3d5/2 at 484.9 eV from the Fermi level in white tin (as given by the X-Ray Data Booklet), with HSE06 made to match r²SCAN on SnMe4 gas instead. ", "known_errors": "Our lab check was on OH, water and small molecules on oxides, half of them on TiO₂. r²SCAN missed 14 measured shifts between two lines of one element in one sample by 0.30 eV on average, or 11% of their mean size (HSE06 by 0.31 eV and PBEsol by 0.29 eV), and by 1.1 at most, and had the right sign in 14 of the 14 of 0.2 eV or more. It missed 4 distances between lines of unlike elements by 0.34 eV on average, or 0.16% (HSE06 by 0.26 eV and PBEsol by 0.53 eV), and by 0.5 at most. That met our own marks. It had no case like this one, with such a species on this sort of substrate, so these values' errors may be larger. The scale of In and Sn is set in a metallic crystal, and carries over to other materials less well. On such scales r²SCAN's binding energies of gases were off from measurements by -0.1 to +0.1 eV for Sn, -1.2 to -0.3 eV for Ti, -1.1 to -0.3 eV for Cr, +0.3 to +0.4 eV for Fe and +0.2 to +0.9 eV for Co (at most 0.3%), and no other element was tested. A distance between such a line and another element's has that error too, and shifts between like compounds should be surer. On the molecules by which we chose the PAW files, r²SCAN's shifts differed on average from those of all-electron PySCF, whose whole core relaxes, by 0.04 eV for In (2%; 3 molecules; 0.08 eV in the final-state part alone), 0.05 eV for C (1%; 10 molecules; 0.03 eV in the final-state part alone), 0.03 eV for O (2%; 8 molecules; 0.05 eV in the final-state part alone) and 0.03 eV for Sn (1%; 5 molecules; 0.17 eV in the final-state part alone). In tests on a few insulators and semiconductors, a line moved by 0.03 eV on average and 0.16 at most with the holes twice as far apart, at the same coverage (21 holes, in PBEsol); by 0.03 eV on average and 0.10 at most with a thicker slab (9 holes, in PBEsol); by 0.01 eV on average and 0.08 at most with a finer k-mesh (15 holes, in PBEsol); by 0.03 eV on average and 0.13 at most with a cutoff of 600 eV and exact projectors (9 holes, in r²SCAN). Between our thin slabs of one compound, the distance of the substrate's own lines from each other varies by up to about 0.4 eV (0.7 in SrTiO₃). No shift of a surface species from a free molecule was checked against measurements, and such a one also has the error of the face's vacuum level. The lines are for this coverage, and include the field of the species in the other cells. In three PBEsol tests outside metals, a quarter of the coverage moved a line by 0.14 to 0.37 eV, or 14 to 27% of the species' change to the vacuum level. A line also depends on its structure: bonds 0.02 Å shorter moved one molecule's Hf 4f by 0.22 eV.", "substrate": {"about": "Its own lines are of a hole on one atom near the clean slab's middle, which is only 7 Å under its outermost atoms, moved by their initial-state shifts to the mean of that element's atoms there.", "binding_energy_eV": {"Sn 3d5/2": {"r²SCAN": 492.1, "HSE06": 492.29, "PBEsol": 491.76}, "O 1s": {"r²SCAN": 536.0, "HSE06": 536.03, "PBEsol": 535.94}}, "electronic_permittivity_in_the_slab's_middle_in_r²SCAN": 3.9, "change_of_the_vacuum_level_from_the_clean_face's_in_r²SCAN_eV": -0.38}, "lines": [{"line": "In 3d5/2", "atom": "In1", "which_is": "In in CH3In, bonded to C, and to 4 O of the surface", "atoms_like_it_with_itself": 1, "bond_lengths_ang": {"C": [2.14], "surface O": [2.23, 2.25, 2.28, 2.3]}, "height_over_the_clean_face's_outermost_heavy_atom_ang": 0.5, "binding_energy_eV": {"r²SCAN": 450.34, "HSE06": 450.39, "PBEsol": 450.15}, "shifts": [{"from": "free InMe3's In bonded to 3 C", "eV": {"r²SCAN": -0.16, "HSE06": -0.1, "PBEsol": -0.36}, "initial-state_part_in_r²SCAN_eV": 0.95, "final-state_part_in_r²SCAN_eV": -1.11}], "in_r²SCAN": {"bader_charge_without_and_with_the_hole_e": [1.71, 2.12], "species'_gain_of_bader_electrons_with_the_hole": 0.38, "correction_for_the_hole's_images_already_included_eV": 3.16}}, {"line": "C 1s", "atom": "C2", "which_is": "C in CH3In, bonded to 3 H and In", "atoms_like_it_with_itself": 1, "bond_lengths_ang": {"H": [1.09, 1.09, 1.09], "In": [2.14]}, "height_over_the_clean_face's_outermost_heavy_atom_ang": 2.5, "binding_energy_eV": {"r²SCAN": 289.31, "HSE06": 289.38, "PBEsol": 289.38}, "shifts": [{"from": "free InMe3's C bonded to 3 H and In", "eV": {"r²SCAN": -0.04, "HSE06": 0.0, "PBEsol": -0.1}, "initial-state_part_in_r²SCAN_eV": 1.0, "final-state_part_in_r²SCAN_eV": -1.04}], "in_r²SCAN": {"bader_charge_without_and_with_the_hole_e": [-0.33, -1.2], "species'_gain_of_bader_electrons_with_the_hole": 0.25, "correction_for_the_hole's_images_already_included_eV": 3.44}}, {"line": "O 1s", "atom": "O3", "which_is": "surface O bonded to H and Sn, and to In of the species", "atoms_like_it_with_itself": 2, "bond_lengths_ang": {"H": [0.97], "Sn": [2.06], "species In": [2.23]}, "height_over_the_clean_face's_outermost_heavy_atom_ang": 0.1, "binding_energy_eV": {"r²SCAN": 537.18, "HSE06": 537.2, "PBEsol": 537.06}, "shifts": [{"from": "the substrate's own line", "eV": {"r²SCAN": 1.18, "HSE06": 1.16, "PBEsol": 1.12}, "initial-state_part_in_r²SCAN_eV": 0.22, "final-state_part_in_r²SCAN_eV": 0.96}], "in_r²SCAN": {"bader_charge_without_and_with_the_hole_e": [-1.28, -0.8], "range_of_the_like_atoms'_initial-state_shifts_from_this_one_eV": [0.0, 0.21], "correction_for_the_hole's_images_already_included_eV": 3.08}}, {"line": "O 1s", "atom": "O4", "which_is": "surface O bonded to 2 Sn, and to In of the species", "atoms_like_it_with_itself": 2, "bond_lengths_ang": {"Sn": [2.05, 2.05], "species In": [2.28]}, "height_over_the_clean_face's_outermost_heavy_atom_ang": -0.7, "binding_energy_eV": {"r²SCAN": 535.43, "HSE06": 535.45, "PBEsol": 535.46}, "shifts": [{"from": "the substrate's own line", "eV": {"r²SCAN": -0.57, "HSE06": -0.58, "PBEsol": -0.48}, "initial-state_part_in_r²SCAN_eV": -0.57, "final-state_part_in_r²SCAN_eV": 0.0}], "in_r²SCAN": {"bader_charge_without_and_with_the_hole_e": [-1.27, -0.79], "correction_for_the_hole's_images_already_included_eV": 2.98}}], "agreement_of_the_functionals": {"shifts_whose_sign_they_agree_on": 3, "shifts_whose_sign_they_disagree_on": 0, "other_shifts_within_0.1_eV_of_zero_in_one_or_more": 1, "their_mean_span": "0.13 eV, or 26% of the shifts' mean size"}, "clean_face's_top_atoms'_binding_energies_in_r²SCAN_eV": ["O bonded to H and Sn, 0.0 Å deep: 536.67", "O bonded to H and 2 Sn, 0.7 Å deep: 537.29", "O bonded to 3 Sn, 1.8 Å deep: 536.32", "O bonded to 3 Sn, 2.2 Å deep: 536.01", "O bonded to 3 Sn, 3.3 Å deep: 536.24"], "structure": {"about": "In Å, with z along the outward normal. The atoms with lines are numbered, and the rest of the species and the slab's nearest atoms follow.", "cell_ang": [[11.709, 0.0, 0.0], [4.018, 10.997, 0.0], [0.0, 0.0, 28.0]], "atoms": ["In1 0.00 0.00 0.00", "C2 -0.32 0.49 2.06", "O3 -0.28 -2.17 -0.39", "O4 -1.94 0.27 -1.16", "H -0.65 1.52 2.11", "H 0.61 0.37 2.61", "H -1.08 -0.16 2.47", "H -1.07 -2.61 -0.03", "Sn -0.88 1.31 -2.57", "Sn -3.37 -0.57 -2.38", "Sn -0.20 -2.46 -2.43", "O 2.17 -0.47 -0.37", "O 0.47 1.93 -1.16", "O 0.35 -0.46 -2.47", "O -2.20 0.39 -3.80", "H 2.40 -1.33 0.02", "O 1.87 -2.61 -2.31", "O -2.25 -2.28 -2.58", "O -2.03 2.97 -2.34", "O -4.60 1.08 -2.26", "O -0.77 -4.45 -2.28", "O -3.05 -3.77 -0.44", "O -4.64 -1.64 -1.09", "H -4.12 -2.39 -0.68", "Sn 2.42 -0.61 -2.43"]}, "run_times": ["the ground state of a slab in VASP, in PBEsol and then r²SCAN and then HSE06, with its answer to a field (183 atoms): 3,882 s on 16 vCPUs (AMD EPYC).", "a core hole of a slab in VASP, in PBEsol and then r²SCAN and then HSE06, 4 runs (183 atoms): 3,650 to 10,573 s each on 16 vCPUs (AMD EPYC, Intel Xeon)."]}